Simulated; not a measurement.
{"formula": "C17H15NO4", "space_group": "P-1", "property": "orbital make-up of the electronic states", "method": {"name": "r²SCAN+rVV10, with Löwdin's projections of the states", "program": "our DFT code", "known_error": "In our tests on 61 crystals, our DFT code and VASP agreed within 0.05 eV on a centre and 1 point on a share nine times in ten, but another choice of orbitals often changes a share by 10 to 60% of itself, and typically moves a centre by 0.1 eV, or by 0.3 for an early metal's d and 0.7 for a metal's p."}, "notes": ["Our DFT code projects the states on free atoms' orbitals, made orthogonal by Löwdin's method, and our own script averages over energy, so counts and shares are approximate.", "A shell's centre is the mean energy of the middle 80% of its filled states, over all its element's atoms, and its marks are the means around their 10% and 90% points. Its count includes its share of the bonds, so a formally empty shell has one too.", "Energies are from the valence-band top, and states are counted down to −12 eV. A shell may have gaps between its marks, so its centre is a mean and needn't be a level. Weight in a distant band can pull a mark far out, and the centre too.", "The shares of the highest filled and the lowest empty state are means over any states that are degenerate with them. Those within 0.3 eV can differ, since a flatter band nearby can outweigh that state.", "The rest of the states lies in shells that aren't named, such as most elements' outer s, or in no orbital, as between the atoms.", "The remaining notes are on the crystal's structure and ground state.", "In a crystal of molecules, the gap in r²SCAN+rVV10 was typically 35 to 45% narrower than by G₀W₀ in our tests."], "caution": "Some of these results are doubtful; see the notes after them.", "structure": {"cell": {"a": 7.048, "b": 8.103, "c": 11.923, "alpha": 97.43, "beta": 94.89, "gamma": 92.89}, "sites": [["C", "2i", 0.0197, 0.2976, 0.4735], ["C", "2i", 0.0077, 0.734, 0.412], ["C", "2i", 0.098, 0.3658, 0.6769], ["C", "2i", 0.1367, 0.8677, 0.3923], ["C", "2i", 0.1778, 0.2135, 0.9922], ["C", "2i", 0.1782, 0.4524, 0.8795], ["C", "2i", 0.2013, 0.1569, 0.0959], ["C", "2i", 0.2114, 0.3846, 0.9832], ["C", "2i", 0.2206, 0.6186, 0.8733], ["C", "2i", 0.2585, 0.2682, 0.1951], ["C", "2i", 0.2809, 0.4962, 0.0826], ["C", "2i", 0.2834, 0.8555, 0.5787], ["C", "2i", 0.2988, 0.7243, 0.9706], ["C", "2i", 0.3004, 0.4335, 0.188], ["C", "2i", 0.3259, 0.6657, 0.0735], ["C", "2i", 0.3621, 0.9793, 0.6791], ["C", "2i", 0.4181, 0.7218, 0.5456], ["H", "2i", 0.0061, 0.2457, 0.7977], ["H", "2i", 0.1337, 0.125, 0.917], ["H", "2i", 0.1739, 0.026, 0.1027], ["H", "2i", 0.1909, 0.4669, 0.6573], ["H", "2i", 0.1851, 0.6697, 0.7951], ["H", "2i", 0.2668, 0.2221, 0.2764], ["H", "2i", 0.258, 0.0708, 0.6989], ["H", "2i", 0.3332, 0.8545, 0.9643], ["H", "2i", 0.3543, 0.6321, 0.4748], ["H", "2i", 0.3458, 0.5199, 0.2643], ["H", "2i", 0.3804, 0.7491, 0.1493], ["H", "2i", 0.3932, 0.9136, 0.7522], ["H", "2i", 0.4521, 0.6545, 0.6175], ["H", "2i", 0.4947, 0.0403, 0.6604], ["H", "2i", 0.4494, 0.2205, 0.4761], ["O", "2i", 0.1082, 0.783, 0.61], ["O", "2i", 0.1486, 0.3851, 0.4469], ["O", "2i", 0.152, 0.9168, 0.3002], ["O", "2i", 0.2444, 0.949, 0.4849], ["N", "2i", 0.0931, 0.345, 0.7848]], "relaxed_in": "r²SCAN+rVV10", "starting_structure": "a measured one from the Crystallography Open Database"}, "values": {"filled_shells": {"C 2p": {"electrons_per_atom": 2.7, "centre_eV": -5.38, "lower_mark_eV": -9.8, "upper_mark_eV": -1.6}, "H 1s": {"electrons_per_atom": 0.7, "centre_eV": -5.9, "lower_mark_eV": -9.9, "upper_mark_eV": -3.6}, "O 2p": {"electrons_per_atom": 4.5, "centre_eV": -4.53, "lower_mark_eV": -9.5, "upper_mark_eV": -1.8}, "N 2p": {"electrons_per_atom": 3.3, "centre_eV": -6.63, "lower_mark_eV": -10.7, "upper_mark_eV": -1.6}}, "shares_within_0.3_eV_of_the_valence_band_top_percent": {"C 2p": 86, "N 2p": 7, "O 2p": 6, "the rest": 1}, "shares_within_0.3_eV_of_the_conduction_band_bottom_percent": {"C 2p": 80, "O 2p": 10, "N 2p": 6, "H 1s": 1, "the rest": 4}, "shares_of_the_highest_filled_state_percent": {"C 2p": 87, "N 2p": 6, "O 2p": 6, "the rest": 1}, "shares_of_the_lowest_empty_state_percent": {"C 2p": 83, "O 2p": 8, "N 2p": 4, "H 1s": 1, "the rest": 4}}, "ground_state": {"method": "r²SCAN+rVV10", "program": "our DFT code", "energy_above_hull_meV_per_atom": 180, "magnetic_order": "none"}, "notes_on_the_results": {"notes": ["What a shell has below the lowest energy that is counted, as in the 2s bands of N, O and F, is left out, so its count can be short. That limit may run through a band here, so the marks and centres of N 2p may depend on it.", "The remaining notes are on the crystal's structure and ground state.", "Its volume ends 6% smaller than in the measured structure from which it began. The calculation leaves out thermal and zero-point expansion."]}, "run_times": {"this_property": ["Our DFT code, r²SCAN+rVV10 single point with density of states (74 atoms, 36 k-points, 280-point k-mesh for the density of states): 5.5 min on 16 vCPUs (Intel Xeon)."]}}